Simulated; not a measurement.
{"formula": "CaPt3P", "space_group": "P4/nmm", "property": "surface energy and work function", "of": {"face": "(0 0 1)", "terminations": ["Pt, with 2 Ca at 0.74 Å beneath it as cut", "P, with 4 Pt at 1.26 Å beneath it as cut"]}, "method": {"name": "r²SCAN on a slab", "program": "our DFT code", "known_error": "In our r²SCAN tests, work functions were 0.2 eV too low on average and up to 0.7 (37 faces of 16 crystals), and five elements' mean surface energies within 21% of measurement; compounds' are untested."}, "notes": ["The surface stress is rough: in our test on one face of a metal, it went from 0.8 to 1.9 N/m with the mesh and the thickness.", "The cut breaks 24.7 Ca–Pt (3.38 Å), 12.3 Ca–P (3.20 Å), 12.3 Pt–Pt (2.82 Å) and 3.1 Pt–P (2.20 Å) bonds per nm², for the two new faces together.", "The slab's two sides differ, so its energy and stress are their means, and any pair of numbers is in the order of the terminations.", "The slab is bare and stoichiometric. A learned potential (PET-OMat) chose its cut and starting positions, from which r²SCAN relaxed it, with its middle held. A reconstruction may have been missed, and no other thickness was tried.", "The values leave out spin–orbit coupling."], "values": {"mean_surface_energy_J_per_m2": 1.45, "work_function_eV": [3.91, 5.38], "mean_tensile_surface_stress_averaged_over_directions_N_per_m": 1.2, "outer_atoms_move_out_from_slab_middle_A": [{"Pt": -0.06}, {"P": -0.1}]}, "structure": {"origin_choice": 2, "cell": {"a": 5.693, "c": 5.431}, "sites": [["Ca", "2a", 0.75, 0.25, 0], ["Pt", "2c", 0.25, 0.25, 0.1369], ["Pt", "4e", 0, 0, 0.5], ["P", "2c", 0.25, 0.25, 0.7317]], "relaxed_in": "r²SCAN", "starting_structure": "a calculated one from the Materials Cloud three-dimensional crystals database, as copied in the data set Massive Atomic Diversity", "slab": {"atoms": 30, "thickness_A": 16.3, "surface_cell": {"a": 5.69, "b": 5.69, "gamma": 90.0}}}, "ground_state": {"method": "r²SCAN", "program": "our DFT code", "energy_above_hull_meV_per_atom": 0, "magnetic_order": "none"}, "notes_on_the_results": {"notes": ["The remaining notes are on the crystal's structure and ground state.", "An estimate puts this formula's other structure higher. It rests on a stored DFT result in VASP's r²SCAN, shifted by a fit to the scale of our DFT code's r²SCAN. Only the shift depends on a structure that a learned potential relaxed."]}, "run_times": {"this_property": ["The learned potential PET-OMat, first guess at the structure, which DFT may not use (10 atoms): 8 s on 4 vCPUs (Intel Xeon).", "The learned potential PET-OMat, screening and relaxations of candidate slabs, 3 runs (at most 112 atoms): from 58 s (1 face) to 3.3 min (13 faces) on 16 vCPUs, summing to 5.3 min.", "Our DFT code, r²SCAN relaxation in a fixed cell, 3 runs (cell with vacuum): from 33 s (30 atoms, 49 k-points, 5 steps) to 4.1 min (60 atoms, 28 k-points, 7 steps) on 16 vCPUs (AMD EPYC), summing to 7.0 min.", "Our DFT code, r²SCAN single point, 6 runs: from 16 s (10 atoms, 1,200 k-points) to 2.9 min (60 atoms, 50 k-points, cell with vacuum) on 16 vCPUs (AMD EPYC), summing to 6.5 min.", "Together these used 5.0 vCPU-hours.", "These runs were for 3 cuts of its faces together."]}}